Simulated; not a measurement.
{"formula": "La8Mg2Zn", "space_group": "C2/m", "property": "plasma frequency and Fermi velocity", "method": {"name": "r²SCAN", "program": "The DFT code and BoltzTraP2 26.3.1", "known_error": "In our tests on 28 metals, its plasma frequencies missed the measured ones by 13% in the median and were mostly too high, most of all in the magnets Fe and FeSn, at 1.7 and 2.6 times the measured."}, "notes": ["BoltzTraP2 interpolated the bands from 3724 irreducible k-points. The sums over the Fermi surface are at 300 K, without spin–orbit coupling. The plasma frequency is Drude's, unscreened. All electrons are taken to have one mean free path λ, which isn't calculated. Correlations that make electrons heavier are left out."], "values": {"plasma_frequency_eV": 2.42, "rms_fermi_velocity_1e5_m_per_s": 2.76, "resistivity_times_mean_free_path_1e-16_ohm_m2": 24.7, "lowest_plasma_frequency_eV": 2.14, "highest_plasma_frequency_eV": 2.56, "resistivity_times_mean_free_path_along_best_axis_1e-16_ohm_m2": 21.8, "resistivity_times_mean_free_path_along_worst_axis_1e-16_ohm_m2": 30.3}, "structure": {"cell": {"a": 17.128, "b": 5.572, "c": 9.022, "beta": 121.34}, "sites": [["La", "4i", 0.0846, 0, 0.4299], ["La", "4i", 0.1786, 0, 0.952], ["La", "4i", 0.3696, 0, 0.8245], ["La", "4i", 0.426, 0, 0.2805], ["Mg", "4i", 0.2689, 0, 0.3902], ["Zn", "2a", 0, 0, 0]], "relaxed_in": "r²SCAN", "starting_structure": "a calculated one from the Alexandria database"}, "ground_state": {"method": "r²SCAN", "program": "dft", "energy_above_hull_meV_per_atom": 47, "magnetic_order": "none"}, "notes_on_the_results": {"notes": ["The plasma frequency is 2.56 eV along b, 2.52 at 11° from the normal to the bc plane and 2.14 at 11° from c, with a root mean square of 2.42. On their own k-mesh, these sums have 0.98 states per eV and atom at the Fermi level.", "The resistivity times λ is 21.8 × 10⁻¹⁶ Ω m² along b, 23.3 at 11° from the normal to the bc plane and 30.3 at 11° from c, with a harmonic mean of 24.7."]}, "run_times": {"this_property": ["r²SCAN single point with band energies, 10 runs (11 atoms, 120 k-points): from 17 s (bands at 64 k-points) to 1.9 min (bands at 1,862 k-points) on 16 vCPUs (AMD EPYC), summing to 8.6 min.", "BoltzTraP2, band interpolation and Boltzmann transport, 4 runs (11 atoms, 9 bands): from 3 s (180 irreducible k-points) to 15 s (1,351 irreducible k-points) on 4 vCPUs (AMD EPYC), summing to 27 s.", "BoltzTraP2, band interpolation and Boltzmann transport (11 atoms, 9 bands, 3,724 irreducible k-points): 51 s on 32 vCPUs (AMD EPYC).", "Together these used 2.8 vCPU-hours."]}}